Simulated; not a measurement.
{"formula": "BiScS3", "space_group": "R3c", "property": "second-order optical susceptibility", "method": {"name": "r²SCAN perturbation theory to third order, for the electrons at low frequency with the ions held", "program": "The DFT code, with our own scripts for the figures over directions", "known_error": "In our tests on 17 crystals with gaps over 1.5 eV in r²SCAN, a main entry was typically 15% from the one measured with infrared light and at worst 3 times it, in NaNO₂, and small entries were far rougher."}, "notes": ["The response has local fields but no excitons, and keeps r²SCAN's own gap, which is about 1.9 eV on its k-mesh, though a mesh can miss the band edges.", "d is half of χ⁽²⁾, in Voigt's notation with x along a and z along c. Symmetry, and Kleinman's at low frequency, gives the entries that aren't listed, and all change sign in the inverted crystal.", "A powder's d is Kurtz and Perry's root mean square over orientations, which ignores phase matching. The largest d is a size, without its sign.", "If spin–orbit coupling, which this response leaves out, makes the real gap narrower than r²SCAN's is without it, the electrons' response is probably larger.", "Where a cation has a lone pair, as Pb, Bi and Sn can, r²SCAN can greatly overstate the polar distortion, as it did in PbTiO₃ and Sn₂P₂S₆.", "The tests that give the known error had no compound of Bi.", "The remaining notes are on the crystal's structure and ground state.", "Without spin–orbit coupling, the gap in r²SCAN of a compound of Pb, Bi or Po can be far wider than the real one, as it is in PbTe and Bi₂Te₃.", "With spin–orbit coupling a gap in r²SCAN is usually too narrow, so it needn't be nearer the real one than the gap without."], "structure": {"cell": {"a": 6.83, "c": 17.834}, "sites": [["Bi", "6a", 0, 0, 0], ["Sc", "6a", 0, 0, 0.1996], ["S", "18b", 0.0614, 0.3481, 0.2727]], "relaxed_in": "r²SCAN", "starting_structure": "a calculated one, made by putting other elements into a structure from the Materials Project or the Crystallography Open Database and relaxing it with the learned potential PET-OMat"}, "values": {"powder_d_pm_per_V": 3.35, "largest_d_with_pump_and_harmonic_polarised_alike_pm_per_V": 8.24, "light_polarised_for_that_d": "along c", "d_pm_per_V": {"d33": -8.24, "d31": 0.91, "d22": 0.22}, "refractive_indices_for_light_polarised": {"across c": 3.073, "along c": 2.975}, "miller_ratio_pm_per_V": 0.006}, "ground_state": {"method": "r²SCAN", "program": "dft", "energy_above_hull_meV_per_atom": 38, "magnetic_order": "none"}, "notes_on_the_results": {"notes": ["Miller's ratio is the powder's d over the cube of the mean linear susceptibility. The run bounds its own numerical error at 0.17 pm/V in an entry of d."]}, "run_times": {"this_property": ["r²SCAN DFPT Raman tensors and χ⁽²⁾ with their ground state (10 atoms, 4×4×4 k-mesh, 5×5×5 k-mesh for the density and further k-points of its own for the field's response): 73 s on 16 vCPUs (AMD EPYC)."]}}